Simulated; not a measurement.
{"material": "amorphous Y₁O₀.₉₁N₀.₃₉ on GaN", "family": "amorphous insulators on GaN and silicon carbide", "design": {"channel": "GaN", "host": "Y", "guest": null, "share": 0.1, "nitrogen": 0.3}, "what": "one periodic stack of amorphous Y₁O₀.₉₁N₀.₃₉ and GaN(0001), with two interfaces", "formula": "Ga120Y46H18N140O48", "method": "Quenched from the melt with the learned potential PET-MAD, and partly relaxed in r²SCAN with the channel's inner planes held. The barriers use this stack's line-up, HSE06 edges for the channel, and dielectric-dependent PBE0 edges for the vibrating glass. The channel is two mirrored halves, whose backs are capped with hydrogen and face each other across a gap.", "check_against_measurements": {"summary": "Barriers for holes were compared with 18 photoemission values from three groups, mostly of simple oxides on GaN. A change of insulator within one group's values was 0.63 eV off, against 1.03 eV for predicting no change, but among the metal oxides alone it was hardly better than predicting no change. Barriers for electrons failed the same check (1.6 eV off, no better than no change), and oxynitrides, the interface's own dipole and the other properties are unchecked.", "properties": {"barrier for holes": {"bar": "missed, with an error in a change of 0.63 eV, where 0.5 was allowed and predicting no change gives 1.03", "least_change_taken_as_resolved": "0.65 eV"}}, "failed": {"barrier for electrons": "an error in a change of 1.63 eV, against a bar of 0.50 and 1.60 for predicting no change"}}, "known_limit": "Against 12 measured cases on GaN and SiC, ten of this method's conduction edges were within about 0.8 eV, as often high as low. MgO's was about 3 eV too low, and that of an oxide of Al and Ti 1.5 eV too high. So a change in the barrier for electrons between insulators was no better than predicting none.", "caveats": ["By our own rule, a cell is partly crystallised if its cations' strongest Bragg peak is over half a perfect crystal's. Glassy ones have 0.15 to 0.4 of it, and some lie between.", "The hybrid's gaps of these glasses can miss those of real films by about 2 eV either way. Silica's is 9.9 eV against a measured 8.9 (Afanas'ev and Stesmans, 2000), and MgO's barriers on GaN are 2.3 eV for holes and 0.1 for electrons, against a measured 1.2 and 2.8 (Supardan and colleagues, 2019)."], "quench_ps": 13.8, "partly_crystallised": false, "strongest_bragg_peak_of_the_cations": 0.238, "barriers_ev": {"electrons": 0.731, "holes": -0.445}, "r2scan_gap_at_one_k_point_ev": 1.473, "largest_force_left_ev_angstrom": 0.1, "structure_from_learned_potential": {"lattice_angstrom": [[9.567, 5.524, 0.0], [-9.567, 5.524, 0.0], [0.0, 0.0, 48.435]], "sites_fractional": [["Ga", 0.03, 0.517, 0.5822], ["Ga", 0.1644, 0.8515, 0.577], ["Ga", 0.0132, 0.9989, 0.5786], ["Ga", 0.1627, 0.3306, 0.5815], ["Ga", 0.3173, 0.6626, 0.5812], ["Ga", 0.3113, 0.1485, 0.5783], ["Ga", 0.4916, 0.498, 0.5797], ["Ga", 0.668, 0.834, 0.5785], ["Ga", 0.4929, 0.995, 0.5803], ["Ga", 0.6527, 0.3258, 0.5786], ["Ga", 0.8361, 0.6617, 0.5801], ["Ga", 0.8293, 0.1685, 0.5802], ["N", 0.1673, 0.6838, 0.5641], ["N", 0.3391, 0.0028, 0.5637], ["N", 0.1624, 0.1727, 0.5643], ["N", 0.326, 0.4996, 0.567], ["N", 0.4949, 0.8274, 0.5677], ["N", 0.4851, 0.3272, 0.5668], ["N", 0.6661, 0.6622, 0.5675], ["N", 0.8399, 0.004, 0.5679], ["N", 0.6611, 0.1613, 0.5666], ["N", 0.8366, 0.4932, 0.5694], ["N", 0.988, 0.8256, 0.5636], ["N", 0.9995, 0.3365, 0.5681], ["Ga", 0.1666, 0.6684, 0.5249], ["Ga", 0.3347, 0.0003, 0.5244], ["Ga", 0.1664, 0.1682, 0.5248], ["Ga", 0.332, 0.4997, 0.5263], ["Ga", 0.4982, 0.8321, 0.5264], ["Ga", 0.4973, 0.3323, 0.5259], ["Ga", 0.667, 0.6658, 0.5262], ["Ga", 0.8352, 0.0011, 0.5263], ["Ga", 0.6658, 0.1654, 0.5259], ["Ga", 0.8351, 0.4995, 0.5269], ["Ga", 0.9984, 0.832, 0.5244], ["Ga", 0.0005, 0.3342, 0.5266], ["N", 0.0, 0.5, 0.5125], ["N", 0.1667, 0.8333, 0.5125], ["N", 0.0, 0.0, 0.5125], ["N", 0.1667, 0.3333, 0.5125], ["N", 0.3333, 0.6667, 0.5125], ["N", 0.3333, 0.1667, 0.5125], ["N", 0.5, 0.5, 0.5125], ["N", 0.6667, 0.8333, 0.5125], ["N", 0.5, 0.0, 0.5125], ["N", 0.6667, 0.3333, 0.5125], ["N", 0.8333, 0.6667, 0.5125], ["N", 0.8333, 0.1667, 0.5125], ["Ga", 0.0, 0.5, 0.472], ["Ga", 0.1667, 0.8333, 0.472], ["Ga", 0.0, 0.0, 0.472], ["Ga", 0.1667, 0.3333, 0.472], ["Ga", 0.3333, 0.6667, 0.472], ["Ga", 0.3333, 0.1667, 0.472], ["Ga", 0.5, 0.5, 0.472], ["Ga", 0.6667, 0.8333, 0.472], ["Ga", 0.5, 0.0, 0.472], ["Ga", 0.6667, 0.3333, 0.472], ["Ga", 0.8333, 0.6667, 0.472], ["Ga", 0.8333, 0.1667, 0.472], ["N", 0.1667, 0.6667, 0.4588], ["N", 0.3333, 1.0, 0.4588], ["N", 0.1667, 0.1667, 0.4588], ["N", 0.3333, 0.5, 0.4588], ["N", 0.5, 0.8333, 0.4588], ["N", 0.5, 0.3333, 0.4588], ["N", 0.6667, 0.6667, 0.4588], ["N", 0.8333, 1.0, 0.4588], ["N", 0.6667, 0.1667, 0.4588], ["N", 0.8333, 0.5, 0.4588], ["N", 0.0, 0.8333, 0.4588], ["N", 1.0, 0.3333, 0.4588], ["Ga", 0.1667, 0.6667, 0.4184], ["Ga", 0.3333, 1.0, 0.4184], ["Ga", 0.1667, 0.1667, 0.4184], ["Ga", 0.3333, 0.5, 0.4184], ["Ga", 0.5, 0.8333, 0.4184], ["Ga", 0.5, 0.3333, 0.4184], ["Ga", 0.6667, 0.6667, 0.4184], ["Ga", 0.8333, 1.0, 0.4184], ["Ga", 0.6667, 0.1667, 0.4184], ["Ga", 0.8333, 0.5, 0.4184], ["Ga", 0.0, 0.8333, 0.4184], ["Ga", 1.0, 0.3333, 0.4184], ["N", 0.0, 0.5, 0.4052], ["N", 0.1667, 0.8333, 0.4052], ["N", 0.0, 0.0, 0.4052], ["N", 0.1667, 0.3333, 0.4052], ["N", 0.3333, 0.6667, 0.4052], ["N", 0.3333, 0.1667, 0.4052], ["N", 0.5, 0.5, 0.4052], ["N", 0.6667, 0.8333, 0.4052], ["N", 0.5, 0.0, 0.4052], ["N", 0.6667, 0.3333, 0.4052], ["N", 0.8333, 0.6667, 0.4052], ["N", 0.8333, 0.1667, 0.4052], ["Ga", 0.0, 0.5, 0.3648], ["Ga", 0.1667, 0.8333, 0.3648], ["Ga", 0.0, 0.0, 0.3648], ["Ga", 0.1667, 0.3333, 0.3648], ["Ga", 0.3333, 0.6667, 0.3648], ["Ga", 0.3333, 0.1667, 0.3648], ["Ga", 0.5, 0.5, 0.3648], ["Ga", 0.6667, 0.8333, 0.3648], ["Ga", 0.5, 0.0, 0.3648], ["Ga", 0.6667, 0.3333, 0.3648], ["Ga", 0.8333, 0.6667, 0.3648], ["Ga", 0.8333, 0.1667, 0.3648], ["N", 0.1667, 0.6667, 0.3516], ["N", 0.3333, 1.0, 0.3516], ["N", 0.1667, 0.1667, 0.3516], ["N", 0.3333, 0.5, 0.3516], ["N", 0.5, 0.8333, 0.3516], ["N", 0.5, 0.3333, 0.3516], ["N", 0.6667, 0.6667, 0.3516], ["N", 0.8333, 1.0, 0.3516], ["N", 0.6667, 0.1667, 0.3516], ["N", 0.8333, 0.5, 0.3516], ["N", 0.0, 0.8333, 0.3516], ["N", 1.0, 0.3333, 0.3516], ["H", 0.3333, 1.0, 0.3305], ["H", 0.1667, 0.1667, 0.3305], ["H", 0.3333, 0.5, 0.3305], ["H", 0.5, 0.8333, 0.3305], ["H", 0.6667, 0.6667, 0.3305], ["H", 0.6667, 0.1667, 0.3305], ["H", 0.8333, 0.5, 0.3305], ["H", 0.0, 0.8333, 0.3305], ["H", 1.0, 0.3333, 0.3305], ["Ga", 0.0121, 0.5, 0.997], ["Ga", 0.148, 0.8278, 0.9988], ["Ga", 0.0081, 0.0229, 0.0004], ["Ga", 0.1739, 0.3425, 0.006], ["Ga", 0.339, 0.6863, 0.9986], ["Ga", 0.3429, 0.1623, 0.0001], ["Ga", 0.4911, 0.4952, 0.9996], ["Ga", 0.6723, 0.8259, 0.9963], ["Ga", 0.5103, 0.0064, 0.9986], ["Ga", 0.6783, 0.3613, 0.999], ["Ga", 0.8589, 0.6869, 0.9981], ["Ga", 0.8298, 0.1682, 0.0082], ["N", 0.1671, 0.6707, 0.0127], ["N", 0.3328, 0.9903, 0.012], ["N", 0.182, 0.1787, 0.0137], ["N", 0.335, 0.5149, 0.0136], ["N", 0.5131, 0.8408, 0.0123], ["N", 0.5022, 0.3347, 0.0133], ["N", 0.6714, 0.6596, 0.0115], ["N", 0.8307, 0.0006, 0.0133], ["N", 0.6696, 0.1832, 0.013], ["N", 0.8511, 0.5141, 0.0122], ["N", 0.003, 0.856, 0.0156], ["N", 0.0021, 0.3321, 0.0148], ["Ga", 0.167, 0.6674, 0.0529], ["Ga", 0.3325, 0.9972, 0.0529], ["Ga", 0.1684, 0.1662, 0.0545], ["Ga", 0.3358, 0.5041, 0.0543], ["Ga", 0.5023, 0.8342, 0.0527], ["Ga", 0.5004, 0.3336, 0.0535], ["Ga", 0.6683, 0.666, 0.0524], ["Ga", 0.8324, 0.9968, 0.0542], ["Ga", 0.6641, 0.1685, 0.0542], ["Ga", 0.8362, 0.5025, 0.0528], ["Ga", 0.0002, 0.835, 0.0545], ["Ga", 0.0009, 0.3354, 0.0555], ["N", 0.0, 0.5, 0.0668], ["N", 0.1667, 0.8333, 0.0668], ["N", 0.0, 0.0, 0.0668], ["N", 0.1667, 0.3333, 0.0668], ["N", 0.3333, 0.6667, 0.0668], ["N", 0.3333, 0.1667, 0.0668], ["N", 0.5, 0.5, 0.0668], ["N", 0.6667, 0.8333, 0.0668], ["N", 0.5, 0.0, 0.0668], ["N", 0.6667, 0.3333, 0.0668], ["N", 0.8333, 0.6667, 0.0668], ["N", 0.8333, 0.1667, 0.0668], ["Ga", 0.0, 0.5, 0.1072], ["Ga", 0.1667, 0.8333, 0.1072], ["Ga", 0.0, 0.0, 0.1072], ["Ga", 0.1667, 0.3333, 0.1072], ["Ga", 0.3333, 0.6667, 0.1072], ["Ga", 0.3333, 0.1667, 0.1072], ["Ga", 0.5, 0.5, 0.1072], ["Ga", 0.6667, 0.8333, 0.1072], ["Ga", 0.5, 0.0, 0.1072], ["Ga", 0.6667, 0.3333, 0.1072], ["Ga", 0.8333, 0.6667, 0.1072], ["Ga", 0.8333, 0.1667, 0.1072], ["N", 0.1667, 0.6667, 0.1205], ["N", 0.3333, 1.0, 0.1205], ["N", 0.1667, 0.1667, 0.1205], ["N", 0.3333, 0.5, 0.1205], ["N", 0.5, 0.8333, 0.1205], ["N", 0.5, 0.3333, 0.1205], ["N", 0.6667, 0.6667, 0.1205], ["N", 0.8333, 1.0, 0.1205], ["N", 0.6667, 0.1667, 0.1205], ["N", 0.8333, 0.5, 0.1205], ["N", 0.0, 0.8333, 0.1205], ["N", 1.0, 0.3333, 0.1205], ["Ga", 0.1667, 0.6667, 0.1609], ["Ga", 0.3333, 1.0, 0.1609], ["Ga", 0.1667, 0.1667, 0.1609], ["Ga", 0.3333, 0.5, 0.1609], ["Ga", 0.5, 0.8333, 0.1609], ["Ga", 0.5, 0.3333, 0.1609], ["Ga", 0.6667, 0.6667, 0.1609], ["Ga", 0.8333, 1.0, 0.1609], ["Ga", 0.6667, 0.1667, 0.1609], ["Ga", 0.8333, 0.5, 0.1609], ["Ga", 0.0, 0.8333, 0.1609], ["Ga", 1.0, 0.3333, 0.1609], ["N", 0.0, 0.5, 0.1741], ["N", 0.1667, 0.8333, 0.1741], ["N", 0.0, 0.0, 0.1741], ["N", 0.1667, 0.3333, 0.1741], ["N", 0.3333, 0.6667, 0.1741], ["N", 0.3333, 0.1667, 0.1741], ["N", 0.5, 0.5, 0.1741], ["N", 0.6667, 0.8333, 0.1741], ["N", 0.5, 0.0, 0.1741], ["N", 0.6667, 0.3333, 0.1741], ["N", 0.8333, 0.6667, 0.1741], ["N", 0.8333, 0.1667, 0.1741], ["Ga", 0.0, 0.5, 0.2145], ["Ga", 0.1667, 0.8333, 0.2145], ["Ga", 0.0, 0.0, 0.2145], ["Ga", 0.1667, 0.3333, 0.2145], ["Ga", 0.3333, 0.6667, 0.2145], ["Ga", 0.3333, 0.1667, 0.2145], ["Ga", 0.5, 0.5, 0.2145], ["Ga", 0.6667, 0.8333, 0.2145], ["Ga", 0.5, 0.0, 0.2145], ["Ga", 0.6667, 0.3333, 0.2145], ["Ga", 0.8333, 0.6667, 0.2145], ["Ga", 0.8333, 0.1667, 0.2145], ["N", 0.1667, 0.6667, 0.2277], ["N", 0.3333, 1.0, 0.2277], ["N", 0.1667, 0.1667, 0.2277], ["N", 0.3333, 0.5, 0.2277], ["N", 0.5, 0.8333, 0.2277], ["N", 0.5, 0.3333, 0.2277], ["N", 0.6667, 0.6667, 0.2277], ["N", 0.8333, 1.0, 0.2277], ["N", 0.6667, 0.1667, 0.2277], ["N", 0.8333, 0.5, 0.2277], ["N", 0.0, 0.8333, 0.2277], ["N", 1.0, 0.3333, 0.2277], ["H", 0.3333, 1.0, 0.2488], ["H", 0.1667, 0.1667, 0.2488], ["H", 0.3333, 0.5, 0.2488], ["H", 0.5, 0.8333, 0.2488], ["H", 0.6667, 0.6667, 0.2488], ["H", 0.6667, 0.1667, 0.2488], ["H", 0.8333, 0.5, 0.2488], ["H", 0.0, 0.8333, 0.2488], ["H", 1.0, 0.3333, 0.2488], ["N", 0.4399, 0.7399, 0.6596], ["N", 0.1504, 0.3335, 0.9133], ["Y", 0.8212, 0.8829, 0.6973], ["O", 0.1309, 0.0223, 0.9154], ["O", 0.3587, 0.8575, 0.7205], ["Y", 0.8262, 0.9942, 0.8191], ["O", 0.5742, 0.0439, 0.9623], ["Y", 0.2175, 0.2533, 0.8085], ["O", 0.1962, 0.9539, 0.7525], ["N", 0.2461, 0.2329, 0.8571], ["O", 0.5508, 0.5662, 0.8035], ["O", 0.7629, 0.0395, 0.6794], ["O", 0.704, 0.6568, 0.6818], ["O", 0.9745, 0.3209, 0.7306], ["Y", 0.2277, 0.9435, 0.7047], ["O", 0.6876, 0.4209, 0.9614], ["O", 0.9163, 0.9386, 0.6547], ["O", 0.3881, 0.3579, 0.6706], ["N", 0.1604, 0.9942, 0.6049], ["Y", 0.8471, 0.2672, 0.7672], ["Y", 0.6042, 0.39, 0.8188], ["O", 0.7751, 0.2728, 0.9166], ["Y", 0.5563, 0.8658, 0.9365], ["N", 0.0601, 0.5845, 0.7607], ["N", 0.2817, 0.9405, 0.8529], ["Y", 0.282, 0.7846, 0.6429], ["Y", 0.7152, 0.1459, 0.8776], ["N", 0.4067, 0.6816, 0.7629], ["Y", 0.5952, 0.9567, 0.7546], ["Y", 0.4629, 0.9939, 0.8238], ["N", 0.3373, 0.6176, 0.8595], ["Y", 0.2298, 0.5642, 0.9313], ["O", 0.4655, 0.6417, 0.9145], ["O", 0.7939, 0.4271, 0.7925], ["N", 0.1917, 0.5924, 0.6146], ["Y", 0.3092, 0.4864, 0.6431], ["O", 0.6037, 0.4701, 0.7428], ["Y", 0.428, 0.7157, 0.7065], ["O", 0.9907, 0.6567, 0.8447], ["O", 0.9191, 0.8821, 0.8593], ["Y", 0.0209, 0.0038, 0.7592], ["Y", 0.3798, 0.6306, 0.8113], ["Y", 0.2248, 0.9028, 0.9326], ["O", 0.683, 0.8481, 0.6166], ["O", 0.4192, 0.0465, 0.9119], ["Y", 0.5659, 0.2124, 0.9381], ["Y", 0.8045, 0.3708, 0.6388], ["O", 0.6105, 0.5778, 0.8667], ["Y", 0.0393, 0.5429, 0.8067], ["Y", 0.7761, 0.228, 0.7001], ["O", 0.806, 0.1708, 0.6196], ["N", 0.018, 0.7662, 0.9655], ["Y", 0.6153, 0.4362, 0.6983], ["Y", 0.9076, 0.8981, 0.9379], ["Y", 0.0893, 0.8938, 0.8309], ["Y", 0.5863, 0.5595, 0.9354], ["O", 0.4097, 0.4405, 0.9645], ["Y", 0.3953, 0.1691, 0.7579], ["Y", 0.2558, 0.2372, 0.9394], ["Y", 0.6188, 0.9587, 0.6427], ["Y", 0.226, 0.2533, 0.7088], ["Y", 0.3835, 0.145, 0.8748], ["O", 0.8703, 0.0432, 0.9135], ["Y", 0.6796, 0.6759, 0.6377], ["N", 0.6412, 0.279, 0.671], ["O", 0.6391, 0.8222, 0.7252], ["Y", 0.9444, 0.24, 0.9367], ["O", 0.834, 0.4762, 0.7116], ["O", 0.0222, 0.1005, 0.9646], ["O", 0.1522, 0.2954, 0.6202], ["N", 0.7973, 0.0521, 0.7771], ["Y", 0.6051, 0.6508, 0.7613], ["O", 0.2434, 0.7443, 0.8105], ["Y", 0.8487, 0.568, 0.7523], ["N", 0.1325, 0.6851, 0.9121], ["O", 0.8616, 0.6731, 0.6197], ["Y", 0.5578, 0.7572, 0.8694], ["O", 0.8462, 0.7666, 0.7547], ["O", 0.59, 0.9341, 0.8932], ["O", 0.4581, 0.9721, 0.6189], ["O", 0.2717, 0.9937, 0.6604], ["O", 0.88, 0.1402, 0.8534], ["O", 0.5824, 0.8734, 0.8295], ["O", 0.1099, 0.7276, 0.6758], ["O", 0.4487, 0.0024, 0.7791], ["Y", 0.928, 0.5673, 0.9385], ["O", 0.4863, 0.5183, 0.6182], ["Y", 0.8299, 0.6683, 0.8725], ["Y", 0.0503, 0.5206, 0.6993], ["N", 0.0314, 0.4557, 0.96], ["O", 0.8132, 0.6696, 0.9173], ["O", 0.251, 0.4971, 0.707], ["O", 0.3721, 0.1741, 0.7124], ["N", 0.6911, 0.7956, 0.9583], ["Y", 0.195, 0.4536, 0.7548], ["Y", 0.4415, 0.2048, 0.6477], ["Y", 0.3467, 0.4336, 0.88], ["O", 0.3515, 0.7364, 0.9611], ["O", 0.6124, 0.3074, 0.6158], ["O", 0.6676, 0.1711, 0.7405], ["N", 0.583, 0.2053, 0.8492], ["N", 0.0426, 0.0295, 0.8051], ["N", 0.2215, 0.2497, 0.7551], ["Y", 0.2043, 0.7186, 0.8665], ["O", 0.4168, 0.2433, 0.8005], ["Y", 0.0488, 0.8661, 0.6421], ["O", 0.4502, 0.3372, 0.9125], ["Y", 0.0335, 0.1132, 0.8796], ["Y", 0.9636, 0.1714, 0.6464], ["Y", 0.2618, 0.7934, 0.7642], ["N", 0.9612, 0.3496, 0.668], ["N", 0.1632, 0.4334, 0.8016], ["O", 0.3476, 0.1276, 0.9625], ["O", 0.0494, 0.022, 0.7096]]}, "structure_after_r2scan": {"lattice_angstrom": [[9.567, 5.524, 0.0], [-9.567, 5.524, 0.0], [0.0, 0.0, 48.435]], "sites_fractional": [["Ga", 0.0285, 0.5136, 0.5825], ["Ga", 0.1629, 0.8482, 0.5771], ["Ga", 0.012, 0.9947, 0.5789], ["Ga", 0.1601, 0.3259, 0.5819], ["Ga", 0.3138, 0.658, 0.5811], ["Ga", 0.3099, 0.1461, 0.5786], ["Ga", 0.491, 0.4955, 0.5798], ["Ga", 0.666, 0.8301, 0.5791], ["Ga", 0.4916, 0.9916, 0.5808], ["Ga", 0.6522, 0.3232, 0.5789], ["Ga", 0.8338, 0.657, 0.5794], ["Ga", 0.828, 0.1634, 0.5802], ["N", 0.1651, 0.6809, 0.5639], ["N", 0.3378, 0.0004, 0.5641], ["N", 0.1611, 0.1685, 0.5643], ["N", 0.3243, 0.4957, 0.567], ["N", 0.4933, 0.8244, 0.5679], ["N", 0.4849, 0.3252, 0.5668], ["N", 0.6648, 0.6598, 0.5672], ["N", 0.8383, 0.9997, 0.5679], ["N", 0.66, 0.1578, 0.5667], ["N", 0.8349, 0.4892, 0.5688], ["N", 0.987, 0.8224, 0.5635], ["N", 0.9976, 0.3327, 0.5681], ["Ga", 0.1663, 0.6683, 0.5249], ["Ga", 0.3348, 0.0002, 0.5247], ["Ga", 0.1663, 0.168, 0.525], ["Ga", 0.3317, 0.4992, 0.5265], ["Ga", 0.4979, 0.8318, 0.5267], ["Ga", 0.4972, 0.3322, 0.5262], ["Ga", 0.6669, 0.6657, 0.5263], ["Ga", 0.835, 0.0005, 0.5266], ["Ga", 0.6654, 0.1649, 0.5262], ["Ga", 0.8352, 0.4987, 0.5271], ["Ga", 0.9983, 0.8318, 0.5244], ["Ga", 0.0002, 0.3338, 0.5269], ["N", 0.0, 0.5, 0.5125], ["N", 0.1667, 0.8333, 0.5125], ["N", 0.0, 0.0, 0.5125], ["N", 0.1667, 0.3333, 0.5125], ["N", 0.3333, 0.6667, 0.5125], ["N", 0.3333, 0.1667, 0.5125], ["N", 0.5, 0.5, 0.5125], ["N", 0.6667, 0.8333, 0.5125], ["N", 0.5, 0.0, 0.5125], ["N", 0.6667, 0.3333, 0.5125], ["N", 0.8333, 0.6667, 0.5125], ["N", 0.8333, 0.1667, 0.5125], ["Ga", 0.0, 0.5, 0.472], ["Ga", 0.1667, 0.8333, 0.472], ["Ga", 0.0, 0.0, 0.472], ["Ga", 0.1667, 0.3333, 0.472], ["Ga", 0.3333, 0.6667, 0.472], ["Ga", 0.3333, 0.1667, 0.472], ["Ga", 0.5, 0.5, 0.472], ["Ga", 0.6667, 0.8333, 0.472], ["Ga", 0.5, 0.0, 0.472], ["Ga", 0.6667, 0.3333, 0.472], ["Ga", 0.8333, 0.6667, 0.472], ["Ga", 0.8333, 0.1667, 0.472], ["N", 0.1667, 0.6667, 0.4588], ["N", 0.3333, 1.0, 0.4588], ["N", 0.1667, 0.1667, 0.4588], ["N", 0.3333, 0.5, 0.4588], ["N", 0.5, 0.8333, 0.4588], ["N", 0.5, 0.3333, 0.4588], ["N", 0.6667, 0.6667, 0.4588], ["N", 0.8333, 1.0, 0.4588], ["N", 0.6667, 0.1667, 0.4588], ["N", 0.8333, 0.5, 0.4588], ["N", 0.0, 0.8333, 0.4588], ["N", 1.0, 0.3333, 0.4588], ["Ga", 0.1667, 0.6667, 0.4184], ["Ga", 0.3333, 1.0, 0.4184], ["Ga", 0.1667, 0.1667, 0.4184], ["Ga", 0.3333, 0.5, 0.4184], ["Ga", 0.5, 0.8333, 0.4184], ["Ga", 0.5, 0.3333, 0.4184], ["Ga", 0.6667, 0.6667, 0.4184], ["Ga", 0.8333, 1.0, 0.4184], ["Ga", 0.6667, 0.1667, 0.4184], ["Ga", 0.8333, 0.5, 0.4184], ["Ga", 0.0, 0.8333, 0.4184], ["Ga", 1.0, 0.3333, 0.4184], ["N", 0.0, 0.5, 0.4052], ["N", 0.1667, 0.8333, 0.4052], ["N", 0.0, 0.0, 0.4052], ["N", 0.1667, 0.3333, 0.4052], ["N", 0.3333, 0.6667, 0.4052], ["N", 0.3333, 0.1667, 0.4052], ["N", 0.5, 0.5, 0.4052], ["N", 0.6667, 0.8333, 0.4052], ["N", 0.5, 0.0, 0.4052], ["N", 0.6667, 0.3333, 0.4052], ["N", 0.8333, 0.6667, 0.4052], ["N", 0.8333, 0.1667, 0.4052], ["Ga", 0.0, 0.5, 0.3648], ["Ga", 0.1667, 0.8333, 0.3648], ["Ga", 0.0, 0.0, 0.3648], ["Ga", 0.1667, 0.3333, 0.3648], ["Ga", 0.3333, 0.6667, 0.3648], ["Ga", 0.3333, 0.1667, 0.3648], ["Ga", 0.5, 0.5, 0.3648], ["Ga", 0.6667, 0.8333, 0.3648], ["Ga", 0.5, 0.0, 0.3648], ["Ga", 0.6667, 0.3333, 0.3648], ["Ga", 0.8333, 0.6667, 0.3648], ["Ga", 0.8333, 0.1667, 0.3648], ["N", 0.1667, 0.6667, 0.3516], ["N", 0.3333, 1.0, 0.3516], ["N", 0.1667, 0.1667, 0.3516], ["N", 0.3333, 0.5, 0.3516], ["N", 0.5, 0.8333, 0.3516], ["N", 0.5, 0.3333, 0.3516], ["N", 0.6667, 0.6667, 0.3516], ["N", 0.8333, 1.0, 0.3516], ["N", 0.6667, 0.1667, 0.3516], ["N", 0.8333, 0.5, 0.3516], ["N", 0.0, 0.8333, 0.3516], ["N", 1.0, 0.3333, 0.3516], ["H", 0.3333, 1.0, 0.3305], ["H", 0.1667, 0.1667, 0.3305], ["H", 0.3333, 0.5, 0.3305], ["H", 0.5, 0.8333, 0.3305], ["H", 0.6667, 0.6667, 0.3305], ["H", 0.6667, 0.1667, 0.3305], ["H", 0.8333, 0.5, 0.3305], ["H", 0.0, 0.8333, 0.3305], ["H", 1.0, 0.3333, 0.3305], ["Ga", 0.0108, 0.4951, 0.9969], ["Ga", 0.147, 0.8243, 0.9984], ["Ga", 0.0071, 0.0197, 0.0], ["Ga", 0.1736, 0.3413, 0.0049], ["Ga", 0.3378, 0.6841, 0.9981], ["Ga", 0.3426, 0.1599, 0.9996], ["Ga", 0.49, 0.4923, 0.999], ["Ga", 0.6716, 0.8226, 0.996], ["Ga", 0.51, 0.0037, 0.9983], ["Ga", 0.677, 0.3571, 0.9985], ["Ga", 0.8578, 0.6833, 0.9977], ["Ga", 0.8304, 0.1671, 0.0073], ["N", 0.1661, 0.6677, 0.0125], ["N", 0.3324, 0.988, 0.012], ["N", 0.1811, 0.1767, 0.0132], ["N", 0.3352, 0.5133, 0.0133], ["N", 0.512, 0.8384, 0.0121], ["N", 0.5017, 0.3324, 0.013], ["N", 0.6705, 0.6567, 0.0114], ["N", 0.8308, 0.9991, 0.013], ["N", 0.6693, 0.1806, 0.0128], ["N", 0.8495, 0.5107, 0.012], ["N", 0.0025, 0.8531, 0.0153], ["N", 0.0024, 0.33, 0.0152], ["Ga", 0.1668, 0.667, 0.0527], ["Ga", 0.3324, 0.9967, 0.0526], ["Ga", 0.1686, 0.1666, 0.0539], ["Ga", 0.3355, 0.5039, 0.0539], ["Ga", 0.5021, 0.8339, 0.0525], ["Ga", 0.5003, 0.3334, 0.0532], ["Ga", 0.6679, 0.6652, 0.0521], ["Ga", 0.8323, 0.9968, 0.0538], ["Ga", 0.6643, 0.1685, 0.0539], ["Ga", 0.836, 0.5022, 0.0525], ["Ga", 0.0001, 0.8349, 0.0542], ["Ga", 0.0008, 0.335, 0.0553], ["N", 0.0, 0.5, 0.0668], ["N", 0.1667, 0.8333, 0.0668], ["N", 0.0, 0.0, 0.0668], ["N", 0.1667, 0.3333, 0.0668], ["N", 0.3333, 0.6667, 0.0668], ["N", 0.3333, 0.1667, 0.0668], ["N", 0.5, 0.5, 0.0668], ["N", 0.6667, 0.8333, 0.0668], ["N", 0.5, 0.0, 0.0668], ["N", 0.6667, 0.3333, 0.0668], ["N", 0.8333, 0.6667, 0.0668], ["N", 0.8333, 0.1667, 0.0668], ["Ga", 0.0, 0.5, 0.1072], ["Ga", 0.1667, 0.8333, 0.1072], ["Ga", 0.0, 0.0, 0.1072], ["Ga", 0.1667, 0.3333, 0.1072], ["Ga", 0.3333, 0.6667, 0.1072], ["Ga", 0.3333, 0.1667, 0.1072], ["Ga", 0.5, 0.5, 0.1072], ["Ga", 0.6667, 0.8333, 0.1072], ["Ga", 0.5, 0.0, 0.1072], ["Ga", 0.6667, 0.3333, 0.1072], ["Ga", 0.8333, 0.6667, 0.1072], ["Ga", 0.8333, 0.1667, 0.1072], ["N", 0.1667, 0.6667, 0.1205], ["N", 0.3333, 1.0, 0.1205], ["N", 0.1667, 0.1667, 0.1205], ["N", 0.3333, 0.5, 0.1205], ["N", 0.5, 0.8333, 0.1205], ["N", 0.5, 0.3333, 0.1205], ["N", 0.6667, 0.6667, 0.1205], ["N", 0.8333, 1.0, 0.1205], ["N", 0.6667, 0.1667, 0.1205], ["N", 0.8333, 0.5, 0.1205], ["N", 0.0, 0.8333, 0.1205], ["N", 1.0, 0.3333, 0.1205], ["Ga", 0.1667, 0.6667, 0.1609], ["Ga", 0.3333, 1.0, 0.1609], ["Ga", 0.1667, 0.1667, 0.1609], ["Ga", 0.3333, 0.5, 0.1609], ["Ga", 0.5, 0.8333, 0.1609], ["Ga", 0.5, 0.3333, 0.1609], ["Ga", 0.6667, 0.6667, 0.1609], ["Ga", 0.8333, 1.0, 0.1609], ["Ga", 0.6667, 0.1667, 0.1609], ["Ga", 0.8333, 0.5, 0.1609], ["Ga", 0.0, 0.8333, 0.1609], ["Ga", 1.0, 0.3333, 0.1609], ["N", 0.0, 0.5, 0.1741], ["N", 0.1667, 0.8333, 0.1741], ["N", 0.0, 0.0, 0.1741], ["N", 0.1667, 0.3333, 0.1741], ["N", 0.3333, 0.6667, 0.1741], ["N", 0.3333, 0.1667, 0.1741], ["N", 0.5, 0.5, 0.1741], ["N", 0.6667, 0.8333, 0.1741], ["N", 0.5, 0.0, 0.1741], ["N", 0.6667, 0.3333, 0.1741], ["N", 0.8333, 0.6667, 0.1741], ["N", 0.8333, 0.1667, 0.1741], ["Ga", 0.0, 0.5, 0.2145], ["Ga", 0.1667, 0.8333, 0.2145], ["Ga", 0.0, 0.0, 0.2145], ["Ga", 0.1667, 0.3333, 0.2145], ["Ga", 0.3333, 0.6667, 0.2145], ["Ga", 0.3333, 0.1667, 0.2145], ["Ga", 0.5, 0.5, 0.2145], ["Ga", 0.6667, 0.8333, 0.2145], ["Ga", 0.5, 0.0, 0.2145], ["Ga", 0.6667, 0.3333, 0.2145], ["Ga", 0.8333, 0.6667, 0.2145], ["Ga", 0.8333, 0.1667, 0.2145], ["N", 0.1667, 0.6667, 0.2277], ["N", 0.3333, 1.0, 0.2277], ["N", 0.1667, 0.1667, 0.2277], ["N", 0.3333, 0.5, 0.2277], ["N", 0.5, 0.8333, 0.2277], ["N", 0.5, 0.3333, 0.2277], ["N", 0.6667, 0.6667, 0.2277], ["N", 0.8333, 1.0, 0.2277], ["N", 0.6667, 0.1667, 0.2277], ["N", 0.8333, 0.5, 0.2277], ["N", 0.0, 0.8333, 0.2277], ["N", 1.0, 0.3333, 0.2277], ["H", 0.3333, 1.0, 0.2488], ["H", 0.1667, 0.1667, 0.2488], ["H", 0.3333, 0.5, 0.2488], ["H", 0.5, 0.8333, 0.2488], ["H", 0.6667, 0.6667, 0.2488], ["H", 0.6667, 0.1667, 0.2488], ["H", 0.8333, 0.5, 0.2488], ["H", 0.0, 0.8333, 0.2488], ["H", 1.0, 0.3333, 0.2488], ["N", 0.4339, 0.7194, 0.6596], ["N", 0.1467, 0.3208, 0.9126], ["Y", 0.8119, 0.843, 0.6998], ["O", 0.1258, 0.0067, 0.915], ["O", 0.345, 0.8276, 0.7197], ["Y", 0.8185, 0.9699, 0.8184], ["O", 0.5742, 0.0364, 0.9621], ["Y", 0.2071, 0.2251, 0.8075], ["O", 0.1882, 0.9271, 0.7513], ["N", 0.2404, 0.2141, 0.8564], ["O", 0.544, 0.5409, 0.8022], ["O", 0.7637, 0.0157, 0.6789], ["O", 0.6855, 0.62, 0.6822], ["O", 0.9655, 0.2943, 0.7303], ["Y", 0.22, 0.9188, 0.7043], ["O", 0.6855, 0.4098, 0.9607], ["O", 0.8927, 0.889, 0.6555], ["O", 0.3813, 0.3295, 0.6688], ["N", 0.1552, 0.9871, 0.6055], ["Y", 0.8377, 0.242, 0.7669], ["Y", 0.5946, 0.3635, 0.8167], ["O", 0.7684, 0.2559, 0.9154], ["Y", 0.5518, 0.8553, 0.9359], ["N", 0.0476, 0.5575, 0.7594], ["N", 0.2702, 0.9138, 0.8526], ["Y", 0.274, 0.7628, 0.6439], ["Y", 0.7095, 0.127, 0.8766], ["N", 0.3946, 0.6509, 0.7615], ["Y", 0.5863, 0.931, 0.755], ["Y", 0.4526, 0.9656, 0.8234], ["N", 0.3279, 0.5962, 0.8588], ["Y", 0.2267, 0.5508, 0.9311], ["O", 0.4586, 0.6313, 0.9149], ["O", 0.782, 0.402, 0.7908], ["N", 0.1834, 0.5839, 0.6133], ["Y", 0.3126, 0.4649, 0.6446], ["O", 0.5933, 0.4442, 0.7415], ["Y", 0.4172, 0.6882, 0.7069], ["O", 0.9769, 0.6318, 0.8439], ["O", 0.9129, 0.8611, 0.8587], ["Y", 0.018, 0.9816, 0.7579], ["Y", 0.3683, 0.6022, 0.8104], ["Y", 0.2201, 0.8862, 0.9315], ["O", 0.6793, 0.8423, 0.617], ["O", 0.4142, 0.0324, 0.9117], ["Y", 0.562, 0.2019, 0.937], ["Y", 0.7967, 0.3429, 0.6394], ["O", 0.6026, 0.5654, 0.8689], ["Y", 0.028, 0.5171, 0.8054], ["Y", 0.7693, 0.1977, 0.7002], ["O", 0.8035, 0.157, 0.6195], ["N", 0.0163, 0.758, 0.9652], ["Y", 0.5964, 0.3951, 0.6977], ["Y", 0.904, 0.8856, 0.9374], ["Y", 0.0784, 0.8668, 0.8302], ["Y", 0.5794, 0.5448, 0.9337], ["O", 0.406, 0.4316, 0.9641], ["Y", 0.3873, 0.1395, 0.7574], ["Y", 0.2503, 0.222, 0.9386], ["Y", 0.6091, 0.9426, 0.6446], ["Y", 0.2194, 0.2268, 0.7081], ["Y", 0.3742, 0.1205, 0.8733], ["O", 0.8675, 0.0301, 0.9127], ["Y", 0.6843, 0.6716, 0.6389], ["N", 0.6292, 0.234, 0.67], ["O", 0.6272, 0.7986, 0.7249], ["Y", 0.9405, 0.2271, 0.9351], ["O", 0.8203, 0.4415, 0.7103], ["O", 0.0191, 0.0884, 0.9638], ["O", 0.1466, 0.2842, 0.6202], ["N", 0.7871, 0.0275, 0.7769], ["Y", 0.5939, 0.6243, 0.7598], ["O", 0.2315, 0.7151, 0.8097], ["Y", 0.8369, 0.541, 0.75], ["N", 0.1255, 0.6675, 0.9117], ["O", 0.8586, 0.6634, 0.6183], ["Y", 0.5467, 0.7379, 0.8691], ["O", 0.8375, 0.7444, 0.747], ["O", 0.584, 0.9179, 0.8926], ["O", 0.454, 0.9662, 0.6194], ["O", 0.2631, 0.964, 0.6599], ["O", 0.872, 0.1164, 0.8526], ["O", 0.5743, 0.849, 0.8286], ["O", 0.098, 0.6992, 0.6754], ["O", 0.4367, 0.9727, 0.7787], ["Y", 0.9253, 0.5568, 0.9386], ["O", 0.4884, 0.5148, 0.618], ["Y", 0.8217, 0.6487, 0.8725], ["Y", 0.0405, 0.4919, 0.6993], ["N", 0.0265, 0.4412, 0.9602], ["O", 0.8085, 0.6563, 0.9173], ["O", 0.2424, 0.4671, 0.7057], ["O", 0.3692, 0.1522, 0.7118], ["N", 0.6888, 0.7885, 0.9582], ["Y", 0.1844, 0.4232, 0.754], ["Y", 0.435, 0.1697, 0.6457], ["Y", 0.3371, 0.4138, 0.8795], ["O", 0.3457, 0.7296, 0.9606], ["O", 0.6094, 0.2982, 0.6157], ["O", 0.6572, 0.1445, 0.7404], ["N", 0.5726, 0.1789, 0.8479], ["N", 0.0327, 0.0011, 0.8038], ["N", 0.2108, 0.2201, 0.7543], ["Y", 0.1905, 0.6906, 0.8656], ["O", 0.4063, 0.2167, 0.7993], ["Y", 0.0419, 0.8415, 0.6419], ["O", 0.4459, 0.3244, 0.9127], ["Y", 0.0266, 0.0916, 0.8783], ["Y", 0.9546, 0.1472, 0.6471], ["Y", 0.2509, 0.7648, 0.7633], ["N", 0.9522, 0.3231, 0.6678], ["N", 0.1505, 0.4051, 0.8003], ["O", 0.3475, 0.1208, 0.9624], ["O", 0.0475, 0.9994, 0.7079]]}, "definitions": "The barrier for holes is the channel's valence edge less the insulator's, and that for electrons is the insulator's conduction edge less the channel's. By our own rule, the glass's valence edge passes over one filled level for every 20 anions, which in oxides usually puts it 0.2 to 0.7 eV under the highest, and with nitrogen can put it further. Its conduction edge passes over up to as many empty levels that are spread over fewer than ten atoms.", "run_times": ["r²SCAN and HSE06 on the channel's crystal (4 atoms): 11 s on 16 vCPUs (Intel Xeon).", "melt, quench and vibrations of the glass with PET-MAD, 6 runs (99 atoms): 997 to 1,136 s each on 4 vCPUs (Intel Xeon).", "r²SCAN relaxation of the glass in the DFT code, 6 runs (99 atoms): 90 to 743 s each on 16 vCPUs (AMD EPYC).", "levels of the glass in the DFT code, once with HSE06 and twice with dielectric-dependent PBE0, 6 runs (99 atoms): 201 to 365 s each on 16 vCPUs (AMD EPYC).", "melt and quench of the insulator on the channel with PET-MAD, 10 runs (282 atoms): 809 to 3,004 s each on 16 vCPUs (AMD EPYC, Intel Xeon).", "r²SCAN relaxation of the stack in the DFT code, 10 runs (372 atoms): 436 to 1,652 s each on 16 vCPUs (AMD EPYC, Intel Xeon)."]}